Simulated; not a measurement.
{"formula": "Li4AgAl", "space_group": "Immm", "property": "Bader charges", "method": {"name": "r²SCAN, with Bader's analysis of the density", "program": "our DFT code", "known_error": "In our tests on over 100 crystals, our DFT code's and VASP's mean charges of an element differed by 0.01 e in the median, and by about 0.3 e at most, in perchlorates, where our DFT code's match a calculation with all the electrons."}, "notes": ["A Bader charge is not an oxidation state: in a salt it's usually smaller, and in an alloy it also counts how the atoms share the space.", "Our own script averages the atoms' charges, and gives any maximum of the density on a bond between two like atoms of a non-metal or metalloid to those atoms.", "Electrons between the atoms, as in an electride, count as an atom's unless the density has a maximum there."], "values": {"mean_charges_e": {"Li": 0.84, "Ag": -2.07, "Al": -1.29}, "mean_basin_volumes_Å3": {"Li": 3.9, "Ag": 41.5, "Al": 38.8}}, "structure": {"cell": {"a": 4.566, "b": 5.306, "c": 7.914}, "sites": [["Li", "8l", 0, 0.2488, 0.3318], ["Ag", "2a", 0, 0, 0], ["Al", "2d", 0.5, 0, 0.5]], "relaxed_in": "r²SCAN", "starting_structure": "a calculated one from the Open Quantum Materials Database"}, "ground_state": {"method": "r²SCAN", "program": "our DFT code", "energy_above_hull_meV_per_atom": 0, "magnetic_order": "none"}, "run_times": {"this_property": ["Our DFT code, r²SCAN single point with Bader charges (6 atoms, 1,024 k-points): 14 s on 4 vCPUs (Intel Xeon)."]}}